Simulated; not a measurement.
{"what": "The passage of one V atom through monolayer 1H-MoS₂ with no defect.", "series": ["Metals through monolayer 1H-MoS₂ with no defect (the metal changes)", "V through openings in monolayer 1H-MoS₂ (the opening changes)", "V through sheets with no defect (the sheet changes)"], "method": "Plane-wave PAW DFT in our DFT code, with a smooth cutoff about 450 eV, Gaussian smearing of 0.01 eV, a dipole correction and a search for lower electronic states at each minimum and top. Structures, and every value that names no other method, are from r²SCAN+rVV10 on Γ alone, at its own lattice constant. The values of HSE06+rVV10, rev-vdW-DF2, RPBE are single points at those structures, and not their own minima or saddles. HSE06's rVV10 has our DFT code's own fitted damping. RPBE has no dispersion. Each value under energies includes the change that r²SCAN+rVV10 gave on a Γ-centred 3×3 k-mesh. The periodic cell is neutral, with one guest, and the sheet free-standing, with no substrate, metal film or field. Energies are static, with no zero-point or thermal terms, and with collinear spin and no spin–orbit coupling.", "search": "The learned potential PET-MAD-S 1.6 proposed the structures: it dropped the atom on up to ten spots of each face (or of one, where they're alike) and put it at 16 random places in the sheet, all within 2.4 Å of the cell's middle, and relaxed 6 ways through, of which 1 had its minima relaxed in DFT. The minima and tops given here were then relaxed in r²SCAN+rVV10, with every atom free and the cell fixed, the tops by a climbing elastic band. The atom was also dropped on any of the usual sites that those lacked in r²SCAN+rVV10 itself. The path is the lowest over all those hops, which may be joined through copies by symmetry. Hops that looked far lower than the highest weren't climbed. No path was tried on which the atom stays behind in place of one of the sheet's, so a lower route may exist.", "lab_check": "The barriers are unchecked, as we found no measured one for a metal's passage through a known opening. Against related measurements, mostly on supported sheets or bulk crystals, r²SCAN+rVV10 missed two of our marks. Taking a top under the free atom's energy plus 0.3 eV as passable, it gave 4 of 5 reported outcomes (3 of them inferred with DFT's help), but not the only one that was blocked, Au at bilayer silica. For K on graphene it gave a binding 46% (0.46 eV) stronger, and a height just over 7% lower, than those on graphite, against marks of 25% and 7%. It met our marks on 6 bond lengths in graphene's holes (1.2% off on average; 4 are EXAFS fits of N-doped carbon powders) and on adatoms' sites and magnetism (5 of 6 right, but not Co's site).", "known_errors": "The search can miss a lower path or minimum. A second one, with other random starts and twice the effort, moved 5 of 58 random cases' barriers by over 0.1 eV: one down by 0.4 eV (53%), and four up by 8 to 14%. Another learned potential led DFT to a barrier over 0.1 eV lower in 2 of 27 (by 4 to 5%), and to such a deeper minimum in 1 of 28 (by 7% of its binding). Cells about twice as large moved 10 barriers by 0.05 eV on average (1.5% of their mean, but 45% of the smallest), and their binding energies by up to 7%, though the cases that depend most on the k-mesh weren't among them. In 4 cases VASP, on the same structures, differed by up to 0.02 eV in the barrier (at most 8%) and up to 0.13 eV in the binding energy (29% of that one).", "definitions": "A minimum counts if the guest has pulled none of the sheet's atoms from its place, or else only where no other was found. A landing is the lowest such one that an atom dropped from that side relaxed into, which can lie within the sheet, or at which the proposed paths stopped at over 2.1 Å from the middle on that side, if the way from there has the same top. A barrier is the path's top over that landing, so it leaves out the energy to get away again afterwards. The binding energy is the free atom's and the empty sheet's, less that of the deepest minimum that counts, which needn't lie on the path. A height is over the sheet's middle plane, as that lies about the atom. The solid metal is bcc V.", "empty_sheet": {"cell": "Mo27S54", "unstrained_lattice_constant_A": 3.172, "faces_are_alike": true, "widest_straight_channel_radius_to_the_nuclei_A": 1.83, "cell_moment_muB": {"r²SCAN+rVV10": 0.0, "HSE06+rVV10": 0.0, "rev-vdW-DF2": 0.0, "RPBE": 0.0}, "highest_filled_and_lowest_empty_level_from_the_upper_vacuum_eV": {"r²SCAN+rVV10": [-6.17, -4.39], "HSE06+rVV10": [-6.45, -4.27]}}, "free_atom_moment_muB": {"r²SCAN+rVV10": 5.0, "HSE06+rVV10": 5.0, "rev-vdW-DF2": 5.0, "RPBE": 5.0}, "outcome": "In r²SCAN+rVV10 the cell's moment is 5 μB at the upper landing and 1 at the top, so the barrier assumes that the spin changes freely on the way.", "energies": {"barrier_from_above_eV": {"r²SCAN+rVV10": 2.54, "HSE06+rVV10": 2.48, "rev-vdW-DF2": 2.14, "RPBE": 2.48}, "binding_energy_eV": {"r²SCAN+rVV10": 2.44, "HSE06+rVV10": 2.01, "rev-vdW-DF2": 2.66, "RPBE": 2.02}, "top_over_the_free_atom_eV": {"r²SCAN+rVV10": 0.1, "HSE06+rVV10": 0.47, "rev-vdW-DF2": -0.52, "RPBE": 0.46}, "deepest_minimum_over_the_solid_metal_eV": {"r²SCAN+rVV10": 2.47}, "top_over_the_solid_metal_eV": {"r²SCAN+rVV10": 5.01}}, "agreement": {"barrier_from_above": "The 4 functionals span 0.40 eV (16% of r²SCAN+rVV10's value), and agree on the sign.", "binding_energy": "The 4 functionals span 0.65 eV (27% of r²SCAN+rVV10's value), and agree on the sign.", "top_over_the_free_atom": "The 4 functionals span 0.99 eV (990% of r²SCAN+rVV10's value), and differ in sign."}, "rates": {"about": "log₁₀ of the passages a second of an atom at the upper landing, by Arrhenius's law with an assumed, and not calculated, attempt frequency of 10¹³ per second. It leaves out getting away on the far side, and the atom's leaving by easier ways.", "at_100_C": {"r²SCAN+rVV10": -21.3, "HSE06+rVV10": -20.5, "rev-vdW-DF2": -15.9, "RPBE": -20.5, "spread_in_decades": 5.4}, "at_400_C": {"r²SCAN+rVV10": -6.0, "HSE06+rVV10": -5.6, "rev-vdW-DF2": -3.0, "RPBE": -5.6, "spread_in_decades": 3.0}}, "landing_from_above": {"height_A": 2.83, "nearest_neighbours_A": {"S": [2.29, 2.29, 2.29], "Mo": [2.84]}, "guest_hirshfeld_moment_muB": 3.12, "guest_bader_charge_e": 1.06, "largest_move_of_a_sheet_atom_A": 0.14, "cell_moment_muB": {"r²SCAN+rVV10": 5.0, "HSE06+rVV10": 5.0, "rev-vdW-DF2": 5.0, "RPBE": 5.0}, "highest_filled_and_lowest_empty_level_from_the_upper_vacuum_eV": {"r²SCAN+rVV10": [-4.59, -3.98], "HSE06+rVV10": [-4.73, -3.88]}}, "top_of_the_path": {"height_A": 0.6, "nearest_neighbours_A": {"S": [2.19, 2.3, 2.36, 2.37], "Mo": [2.27, 2.3, 2.53]}, "guest_hirshfeld_moment_muB": 0.25, "guest_bader_charge_e": 1.19, "sheet_bonds_opened": ["Mo–S from 2.40 to 3.57 Å"], "largest_move_of_a_sheet_atom_A": 0.73, "cell_moment_muB": {"r²SCAN+rVV10": 1.0, "HSE06+rVV10": 1.0, "rev-vdW-DF2": 1.0, "RPBE": 1.0}, "highest_filled_and_lowest_empty_level_from_the_upper_vacuum_eV": {"r²SCAN+rVV10": [-5.83, -5.26], "HSE06+rVV10": [-6.2, -5.02]}, "energy_of_bending_the_sheet_alone_eV": 5.53}, "path": {"about": "From above to below, in r²SCAN+rVV10, without the finer mesh. Energies count from the landing from above, and the images' include the smearing's entropy.", "steps": [{"minimum_eV": 0.0, "height_A": 2.83, "nearest_neighbours_A": {"S": [2.29, 2.29, 2.29], "Mo": [2.84]}}, {"hop": "a copy of another by symmetry", "top_eV": 0.68, "images_height_A": [2.83, 2.87, 3.04, 3.1, 2.81], "images_eV": [0.0, 0.13, 0.54, 0.68, 0.45], "images_cell_moment_muB": [5.0, 5.0, 5.0, 5.0, 5.0]}, {"minimum_eV": 0.45, "height_A": 2.81, "nearest_neighbours_A": {"S": [2.29, 2.29, 2.29]}}, {"hop": "a copy of another by symmetry", "top_eV": 1.03, "images_height_A": [2.81, 2.23, 1.89, 1.88, 1.96], "images_eV": [0.45, 1.03, 0.68, 0.26, 0.12], "images_cell_moment_muB": [5.0, 1.0, 1.0, 1.0, 1.0]}, {"minimum_eV": 0.12, "height_A": 1.96, "nearest_neighbours_A": {"S": [2.04, 2.43, 2.43], "Mo": [2.6, 2.6, 3.21]}}, {"hop": "a copy of another by symmetry", "top_eV": 2.5, "images_height_A": [1.96, 1.88, 1.03, 0.98, 0.6, 0.13, 0.0], "images_eV": [0.12, 0.22, 1.14, 1.66, 2.5, 1.76, 1.6], "images_cell_moment_muB": [1.0, 1.0, 1.0, 1.0, 1.0, 1.0, 1.0]}, {"minimum_eV": 1.6, "height_A": -0.0, "nearest_neighbours_A": {"Mo": [2.28, 2.31, 2.31], "S": [2.35, 2.35, 2.35, 2.35, 2.41, 2.41]}}, {"hop": "climbed", "top_eV": 2.5, "images_height_A": [-0.0, -0.13, -0.6, -0.98, -1.03, -1.88, -1.96], "images_eV": [1.6, 1.76, 2.5, 1.66, 1.14, 0.22, 0.12], "images_cell_moment_muB": [1.0, 1.0, 1.0, 1.0, 1.0, 1.0, 1.0]}, {"minimum_eV": 0.12, "height_A": -1.96, "nearest_neighbours_A": {"S": [2.04, 2.43, 2.43], "Mo": [2.6, 2.6, 3.21]}}, {"hop": "climbed", "top_eV": 1.03, "images_height_A": [-1.96, -1.88, -1.89, -2.23, -2.81], "images_eV": [0.12, 0.26, 0.68, 1.03, 0.45], "images_cell_moment_muB": [1.0, 1.0, 1.0, 1.0, 5.0]}, {"minimum_eV": 0.45, "height_A": -2.81, "nearest_neighbours_A": {"S": [2.29, 2.29, 2.29]}}, {"hop": "climbed", "top_eV": 0.68, "images_height_A": [-2.81, -3.1, -3.04, -2.87, -2.83], "images_eV": [0.45, 0.68, 0.54, 0.13, 0.0], "images_cell_moment_muB": [5.0, 5.0, 5.0, 5.0, 5.0]}, {"minimum_eV": 0.0, "height_A": -2.83, "nearest_neighbours_A": {"S": [2.29, 2.29, 2.29], "Mo": [2.84]}}], "higher_paths_tops_eV": [2.87]}, "structures": {"about": "Cartesian positions in Å, from r²SCAN+rVV10, of the guest and of 24 of the sheet's atoms about its way.", "cell": [[14.276, 8.242, 0.0], [-14.276, 8.242, 0.0], [0.0, 0.0, 17.0]], "empty": ["Mo 3.17 1.83 0.00", "S -3.17 3.66 1.56", "S -3.17 3.66 -1.56", "Mo 0.00 1.83 0.00", "S 1.59 0.92 1.56", "S 1.59 0.92 -1.56", "Mo -1.59 4.58 0.00", "S 0.00 3.66 1.56", "S 0.00 3.66 -1.56", "Mo 1.59 4.58 0.00", "S 3.17 3.66 1.56", "S 3.17 3.66 -1.56", "Mo -1.59 -0.92 0.00", "S 0.00 -1.83 1.56", "S 0.00 -1.83 -1.56", "Mo 1.59 -0.92 0.00", "Mo -4.76 -0.92 0.00", "S -3.17 -1.83 1.56", "S -3.17 -1.83 -1.56", "S -4.76 0.92 1.56", "S -4.76 0.92 -1.56", "Mo -3.17 1.83 0.00", "S -1.59 0.92 1.56", "S -1.59 0.92 -1.56"], "landing_from_above": ["V 0.00 1.83 2.89", "Mo 3.19 1.84 0.02", "S -3.19 3.67 1.57", "S -3.17 3.66 -1.55", "Mo 0.00 1.83 0.05", "S 1.67 0.87 1.65", "S 1.57 0.92 -1.50", "Mo -1.61 4.59 0.01", "S 0.00 3.76 1.65", "S 0.00 3.65 -1.50", "Mo 1.61 4.59 0.01", "S 3.19 3.67 1.57", "S 3.17 3.66 -1.55", "Mo -1.59 -0.94 0.01", "S 0.00 -1.85 1.57", "S 0.00 -1.83 -1.55", "Mo 1.59 -0.94 0.02", "Mo -4.76 -0.92 0.00", "S -3.19 -1.85 1.56", "S -3.17 -1.83 -1.56", "S -4.78 0.91 1.56", "S -4.75 0.92 -1.56", "Mo -3.19 1.84 0.01", "S -1.67 0.87 1.65", "S -1.57 0.92 -1.50"], "top_of_the_path": ["V -1.66 2.36 0.76", "Mo 3.31 1.79 0.01", "S -3.32 3.72 1.62", "S -3.20 3.77 -1.52", "Mo 0.45 1.64 0.20", "S 1.96 0.78 1.72", "S 1.74 0.83 -1.57", "Mo -1.64 4.81 0.10", "S 0.05 3.68 1.71", "S -0.06 3.57 -1.29", "Mo 1.60 4.57 0.07", "S 3.24 3.64 1.57", "S 3.15 3.65 -1.53", "Mo -1.54 -0.92 0.20", "S 0.10 -1.92 1.62", "S -0.01 -1.77 -1.45", "Mo 1.70 -0.96 0.05", "Mo -4.82 -0.90 -0.03", "S -3.23 -1.80 1.61", "S -3.10 -1.74 -1.48", "S -4.99 0.91 1.53", "S -4.97 0.81 -1.79", "Mo -3.68 1.84 -0.14", "S -1.13 0.69 2.08", "S -1.57 1.01 -1.18"]}, "run_times": ["relaxation with r²SCAN+rVV10 in our DFT code (3 atoms): 6 s on 8 vCPUs (AMD EPYC).", "starting structures, relaxed by the learned potential PET-MAD-S 1.6 (81 atoms): 48 s on 4 vCPUs (AMD EPYC).", "r²SCAN+rVV10 relaxations in our DFT code, with searches for lower electronic states, 12 runs (81 to 82 atoms): 88 to 584 s each on 16 vCPUs (AMD EPYC).", "a search for resting places and paths, by the learned potential PET-MAD-S 1.6 (82 atoms): 1,219 s on 8 vCPUs (AMD EPYC).", "r²SCAN+rVV10 climbing elastic band in our DFT code, with a search for lower electronic states at its top, 4 runs (82 atoms): 781 to 2,870 s each on 16 vCPUs (AMD EPYC).", "single points in our DFT code, with searches for lower electronic states, by r²SCAN+rVV10, rev-vdW-DF2, RPBE, 4 runs (1 to 82 atoms): 73 to 783 s each on 16 vCPUs (AMD EPYC).", "HSE06+rVV10 single point in our DFT code, started from r²SCAN+rVV10's, with searches for lower electronic states, 4 runs (1 to 82 atoms): 24 to 58 s each on one H200.", "single points in our DFT code, with searches for lower electronic states, by r²SCAN+rVV10 (81 atoms): 230 s on 16 vCPUs (AMD EPYC).", "r²SCAN+rVV10 relaxation of the solid metal in our DFT code (1 atoms): 11 s on 8 vCPUs (AMD EPYC)."]}